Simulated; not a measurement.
{"formula": "NdAsO4", "space_group": "I4_1/a", "property": "electric field gradients and quadrupole couplings", "method": {"name": "r²SCAN", "program": "our DFT code", "known_error": "In our tests on 74 crystals, 83 quadrupole couplings of various elements lay typically 10% from the measured ones, and within 25% four times in five, though small ones can be far off."}, "notes": ["The gradients are for atoms at rest. Vzz is the tensor's principal value of largest size. A coupling is the size of eQVzz/h, for the isotope's tabulated quadrupole moment Q (Stone, IAEA, INDC(NDS)-0833, 2021).", "Any hyperfine field from the 4f moments of Nd is left out.", "The remaining notes are on the crystal's structure and ground state.", "Nd is calculated as trivalent, with its 4f electrons held in the core, so their moment and levels are left out. Its PAW file is pslibrary's, regenerated with an added f projector that was set by agreement with VASP.", "The gap in r²SCAN is usually too narrow, but the 4f levels that are left out, above all Pr's and Tb's, can really lie inside a wide gap, and make the real one narrower still."], "values": {"sites": {"Nd": {"Vzz_1e21_V_per_m2": null}, "As": {"Vzz_1e21_V_per_m2": 3.54, "asymmetry": 0.0, "Vzz_axis": "along c", "isotope": "75As", "quadrupole_coupling_size_MHz": 26.6, "highest_NQR_line_MHz": 13.3}, "O": {"Vzz_1e21_V_per_m2": 13.4, "asymmetry": 0.22, "isotope": "17O", "quadrupole_coupling_size_MHz": 8.32, "highest_NQR_line_MHz": 2.47}}}, "structure": {"origin_choice": 2, "cell": {"a": 5.121, "c": 11.634}, "sites": [["Nd", "4a", 0, 0.25, 0.125], ["As", "4b", 0, 0.25, 0.625], ["O", "16f", 0.1351, 0.004, 0.7024]], "relaxed_in": "r²SCAN", "starting_structure": "a calculated one from the Materials Project"}, "ground_state": {"method": "r²SCAN", "program": "our DFT code", "energy_above_hull_meV_per_atom": 0, "magnetic_order_without_4f_moments": "none"}, "notes_on_the_results": {"notes": ["In 10²¹ V/m², Vzz comes out as −3.58 (asymmetry 0.00) at Nd. That isn't given as a value, since the 4f electrons are frozen as a round shell, which leaves out their own gradient.", "By Löwdin's projections, As's p orbital along the axis of Vzz holds 0.66 electrons, and the two across it 0.66 each on average. These counts move charge from anions to cations, so they compare only between sites with like neighbours, and to about 0.03 electron. In our tests an imbalance of under 0.2 electron followed the gradient poorly."]}, "run_times": {"this_property": ["Our DFT code, r²SCAN single point with electric field gradients (12 atoms, 256 k-points): 15 s on 4 vCPUs (AMD EPYC).", "Our DFT code, r²SCAN single point (12 atoms, 256 k-points): 22 s on 4 vCPUs (AMD EPYC).", "Together these used 2.5 vCPU-minutes."]}}